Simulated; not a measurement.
{"material": "amorphous Ga₁₇Se₈₃", "family": "selector and phase-change alloys", "design": {"base": "Se", "second": "Ga", "second_percent": 17, "third": null, "third_percent": 0, "fourth": null, "fourth_percent": 0}, "nominal_atomic_percent": {"Ga": 17.0, "Se": 83.0}, "method": "One cell of this glass, which learned potentials quenched from the melt and DFT then relaxed. One cell's values scatter about the glass's. The melts were cooled under a load, which was chosen to bring six trial glasses near their measured densities. So fast a quench leaves more disorder than a real glass has, and the composition may really crystallise or unmix. VASP then calculated the cells in r²SCAN+rVV10 at one k-point, without spin. A cell counts as relaxed if no force is over 0.15 eV/Å. A learned potential proposes how the ions follow a strain or a field, and directions in which it slides are pinned. That can leave one cell's modulus a fifth too high. The moduli are Voigt's averages, an upper bound. Neighbours are counted within 0.4 Å of the sum of their covalent radii but not across four-membered rings, and their means are over the atoms. The mean bond length averages each kind of bond's median. The formation energy is from the elements' crystals and molecules, whose runs had their own cutoff and k-meshes, with no correction. The electrons' responses are plain r²SCAN's. The spectrum is of independent electrons on a finer mesh, with the empty bands raised by HSE06's shift. Tauc's line is fitted where α is 100,000 to 400,000 per cm. The index is at 1550 nm, from that spectrum alone. The index leaves out the defects' absorption, below the Tauc gap or under 0.25 eV in r²SCAN. A nearly gapless cell's index can be a fifth from the others'.", "check_against_measurements": {"summary": "Against measurements on chalcogenide films and glasses, this method's mean error, and its root-mean-square error in a change, were: density 3% low and 4% (32 cases, and 1 with no value); Young's modulus 14% low and 20% (32 cases); index 7% high and 11% (18 cases); dielectric constant κ 4% high and 24% (8 cases, and 2 with no value); Tauc gap 22% low and 29% (27 cases). Over amorphous materials of all sorts, they were 1% high and 2% for 50 bond lengths, and 1% high and 13% for 53 coordination numbers. Between like materials the Tauc gap did no better than predicting no change. There were too few cases to judge dielectric constant κ. No formation energy or thermal conductivity was compared.", "properties": {"density": {"bar": "met", "least_change_taken_as_resolved": "10%"}, "Young's modulus": {"bar": "missed, with an error in a change of 20%, against a bar of 13% and 44% for predicting no change", "least_change_taken_as_resolved": "22%"}, "refractive index": {"bar": "missed, with an error in a change of 11%, against a bar of 3.5% and 22% for predicting no change", "least_change_taken_as_resolved": "13%"}, "mean bond length": {"bar": "missed, with an error in a change of 2.7% among films, against a bar of 2% and 22% for predicting no change", "least_change_taken_as_resolved": "4%"}, "mean coordination number": {"bar": "missed, with an error in a change of 13% (15% among films), against a bar of 10% and 69% for predicting no change", "least_change_taken_as_resolved": "17%"}}, "failed": {"Tauc gap, between like materials": "an error in a change of 29%, against a bar of 9% and 24% for predicting no change"}}, "atoms_in_the_cell": {"Ga": 16, "Se": 81}, "density_g_per_cm3": 4.505, "youngs_modulus_gpa": 17.465, "mean_coordination": 2.454, "mean_bond_length_angstrom": 2.394, "formation_energy_ev_per_atom": -0.169, "bulk_modulus_gpa": 13.59, "shear_modulus_gpa": 6.791, "failures": [], "structure_from_the_learned_potential": {"cubic_cell_side_angstrom": 14.056, "positions_angstrom": {"Ga": [[1.21, 9.635, 8.807], [9.575, 6.352, 3.525], [4.738, 9.772, 10.182], [3.234, 1.933, 6.042], [2.665, 1.537, 9.332], [1.317, 4.878, 9.947], [4.801, 12.963, 9.428], [4.618, 3.818, 11.959], [7.822, 8.661, 1.431], [5.879, 6.161, 3.994], [13.41, 3.29, 7.435], [7.848, 5.127, 6.961], [7.662, 5.199, 0.786], [1.951, 5.089, 6.028], [8.147, 3.151, 3.762], [8.105, 4.759, 11.117]], "Se": [[8.561, 0.197, 1.658], [3.835, 5.161, 13.802], [13.67, 4.807, 5.63], [3.189, 3.691, 4.499], [1.207, 1.585, 7.367], [7.717, 7.861, 3.776], [0.493, 7.429, 8.078], [9.555, 2.341, 1.985], [3.808, 7.072, 3.079], [5.72, 10.972, 12.235], [2.212, 10.631, 6.856], [6.524, 7.189, 0.121], [10.858, 11.74, 11.726], [2.639, 2.314, 1.723], [3.064, 6.977, 12.5], [2.964, 11.636, 13.738], [8.725, 12.228, 8.878], [12.085, 0.41, 12.701], [5.475, 10.946, 8.297], [11.718, 8.277, 10.221], [4.106, 13.312, 0.919], [2.554, 13.332, 10.002], [5.808, 0.346, 3.94], [3.945, 13.832, 5.228], [6.272, 7.926, 10.545], [11.636, 1.747, 4.763], [10.163, 8.829, 0.832], [7.309, 1.57, 5.345], [10.876, 9.724, 2.821], [12.696, 2.651, 12.839], [2.959, 5.144, 8.208], [8.972, 11.796, 13.069], [0.916, 6.361, 11.832], [7.344, 8.443, 8.479], [5.691, 5.8, 6.299], [10.355, 13.356, 10.058], [11.686, 7.738, 4.009], [8.072, 3.017, 8.125], [11.601, 1.729, 7.095], [9.513, 4.635, 5.188], [2.513, 9.593, 10.837], [7.959, 3.398, 13.175], [3.157, 1.017, 13.758], [2.444, 7.46, 4.981], [9.722, 12.964, 4.813], [13.213, 3.964, 9.67], [8.99, 9.724, 6.224], [6.072, 13.148, 11.524], [9.968, 5.314, 1.46], [4.639, 2.367, 8.078], [8.927, 6.731, 8.416], [13.044, 2.969, 1.105], [10.204, 12.838, 2.519], [1.171, 3.88, 0.884], [13.685, 9.568, 13.834], [13.379, 11.014, 9.4], [6.016, 0.436, 8.088], [3.722, 8.866, 6.507], [10.333, 10.835, 7.756], [2.415, 2.988, 11.236], [7.093, 10.944, 1.509], [13.13, 11.69, 0.711], [7.896, 11.592, 5.18], [9.125, 6.727, 12.179], [0.48, 8.463, 1.688], [0.793, 12.225, 4.449], [7.892, 9.944, 11.933], [11.359, 6.364, 11.55], [13.9, 1.815, 4.112], [12.914, 11.876, 5.765], [12.211, 7.588, 8.046], [3.533, 9.777, 1.136], [0.019, 13.216, 13.247], [0.064, 13.82, 2.917], [13.053, 6.785, 2.278], [6.302, 4.22, 2.585], [5.894, 2.159, 13.162], [5.043, 10.72, 2.633], [13.849, 12.656, 7.81], [5.884, 4.844, 10.223], [9.713, 3.701, 9.654]]}}, "structure_relaxed_by_dft": {"cubic_cell_side_angstrom": 14.043, "positions_angstrom": {"Ga": [[1.123, 9.697, 8.649], [9.62, 6.328, 3.678], [4.524, 9.495, 10.121], [3.266, 1.925, 5.904], [2.679, 1.467, 9.242], [1.304, 4.883, 9.886], [4.679, 12.764, 9.398], [4.754, 3.843, 11.763], [7.887, 8.726, 1.605], [5.914, 6.127, 3.965], [13.535, 3.281, 7.377], [7.817, 5.116, 6.988], [7.735, 5.277, 0.826], [1.983, 5.122, 5.951], [8.179, 3.126, 3.692], [8.397, 4.931, 11.066]], "Se": [[8.68, 0.101, 1.705], [4.033, 5.192, 13.599], [13.651, 4.805, 5.565], [3.115, 3.684, 4.379], [1.245, 1.544, 7.245], [7.74, 7.832, 3.911], [0.425, 7.459, 7.987], [9.659, 2.239, 2.014], [3.86, 7.029, 3.01], [5.656, 10.782, 12.187], [2.185, 10.607, 6.68], [6.582, 7.285, 0.272], [10.828, 11.696, 11.806], [2.655, 2.26, 1.452], [3.028, 7.007, 12.466], [2.908, 11.562, 13.834], [8.672, 12.211, 8.95], [11.959, 0.475, 12.843], [5.405, 10.721, 8.326], [11.786, 8.453, 10.234], [4.051, 13.28, 0.932], [2.431, 13.267, 9.895], [5.946, 0.247, 3.822], [3.925, 13.826, 4.948], [6.014, 7.582, 10.694], [11.927, 1.323, 4.745], [10.231, 8.939, 1.057], [7.117, 1.68, 5.273], [10.884, 9.735, 3.117], [12.724, 2.66, 12.76], [2.943, 5.102, 8.145], [8.913, 11.677, 13.12], [0.896, 6.276, 11.817], [7.308, 8.322, 8.699], [5.662, 5.738, 6.268], [10.257, 13.357, 10.215], [11.724, 7.697, 4.188], [7.7, 3.088, 8.446], [11.627, 1.73, 6.983], [9.495, 4.508, 5.287], [2.302, 9.655, 10.757], [8.075, 3.538, 13.093], [3.161, 0.896, 13.547], [2.41, 7.44, 4.862], [9.459, 12.904, 5.033], [13.192, 3.918, 9.583], [8.784, 9.598, 6.442], [5.874, 13.014, 11.532], [10.019, 5.308, 1.601], [4.692, 2.17, 7.957], [8.963, 6.698, 8.447], [13.113, 3.362, 0.945], [10.208, 12.728, 2.805], [1.333, 3.984, 0.629], [13.666, 9.614, 13.922], [13.247, 11.091, 9.271], [5.873, 0.11, 7.85], [3.68, 8.821, 6.438], [10.222, 10.752, 7.852], [2.542, 2.986, 11.098], [7.051, 10.992, 1.614], [13.074, 11.713, 0.897], [7.678, 11.507, 5.361], [9.293, 6.814, 12.256], [0.499, 8.513, 1.76], [0.828, 12.535, 4.418], [7.872, 9.976, 11.831], [11.578, 6.648, 11.714], [0.022, 2.133, 4.115], [12.868, 12.032, 5.64], [12.138, 7.684, 8.029], [3.539, 9.703, 1.274], [13.969, 13.252, 13.418], [0.149, 0.052, 2.844], [13.059, 6.825, 2.345], [6.334, 4.195, 2.524], [6.13, 2.176, 12.824], [5.002, 10.763, 2.734], [13.575, 12.825, 7.745], [6.128, 5.041, 9.987], [9.717, 3.537, 9.609]]}}, "run_times": ["melt and quench on a learned NEP in LAMMPS, and an anneal on PET-MAD-S 1.6, 6 runs (97 to 104 atoms): 668 to 908 s each on 4 vCPUs (AMD EPYC, Intel Xeon).", "r²SCAN+rVV10 relaxation in VASP, 6 runs (97 to 104 atoms): 667 to 1,477 s each on 16 vCPUs (AMD EPYC, Intel Xeon).", "a step, with no result, 4 runs: 65 to 118 s each on 16 vCPUs (AMD EPYC, Intel Xeon).", "r²SCAN+rVV10 elastic constants in VASP, 6 runs (97 to 104 atoms): 790 to 1,356 s each on 16 vCPUs (AMD EPYC, Intel Xeon).", "HSE06 levels in VASP, 4 runs (97 to 104 atoms): 353 to 1,090 s each on 16 vCPUs (AMD EPYC, Intel Xeon).", "r²SCAN optical spectrum in VASP, 4 runs (97 to 104 atoms): 524 to 682 s each on 16 vCPUs (AMD EPYC, Intel Xeon)."]}